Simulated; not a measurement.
{"material": "amorphous AlNbO₄ on monolayer WS₂", "family": "amorphous insulators on monolayer channels", "design": {"channel": "WS2", "host": "Al", "guest": "Nb", "share": 0.5, "nitrogen": 0}, "what": "one cell of amorphous AlNbO₄", "formula": "Al18Nb18O72", "method": "Quenched from the melt with the learned potential PET-MAD, which also gave the vibrations, and relaxed with its cell in r²SCAN (our DFT code). The gap with vibrations is from one snapshot, so its difference from the gap at rest is noisy. A gap is at Γ. It passes over one filled level for every 20 anions, and up to as many empty ones that are spread over fewer than ten atoms. The number of empty levels that are passed over is 1 in r²SCAN, 1 in HSE06, and in dielectric-dependent PBE0 1 at rest and 4 in the snapshot. So those four gaps may not all end on the same level. With 1 empty level passed over in each, and the same filled ones, the gaps would be 3.88, 4.97, 6.37 and 5.99 eV. Our DFT code is version 0.2.0, and VASP is version 6.6.1, in our patched build r10. PET-MAD gives forces in two ways, as the gradient of its energy and by a quicker direct prediction, which needn't agree with it. This cell was quenched with the gradient, and the glasses in the method's own check against measurements with the direct forces. The optical permittivity is from r²SCAN in VASP.", "check_against_measurements": {"summary": "This method failed its check, against 20 barriers for holes by photoemission on MoS₂ and WS₂ of one or more layers. A change of insulator was 1.31 eV off (root mean square), where 0.5 was allowed and predicting no change gives 1.28. The values were 1.0 eV off, and the worst, one each of TiO₂ and ZnO, 2.5 eV. Three changes of channel on silica were 0.95 eV off, against 0.57. Six conduction edges by internal photoemission were from 0.4 eV too low to 1.4 eV too high. These figures are from before hydrogen was tethered to the anions in the melt. The channel's gap, which the barrier for electrons subtracts, is unchecked, as are the density, the permittivity and the bonds.", "properties": {}}, "caveats": ["By our own rule, a cell is partly crystallised if its cations' strongest Bragg peak is over half a perfect crystal's. Glassy ones have 0.15 to 0.4 of it, and some lie between.", "The hybrid's gaps of these glasses can miss those of real films by about 2 eV either way. Silica's is 9.9 eV against a measured 8.9 (Afanas'ev and Stesmans, 2000)."], "quench_ps": 13.8, "partly_crystallised": false, "density_g_cm3": 3.321, "optical_permittivity_zz": 3.154, "gap_ev": {"r2scan": 3.884, "hse06": 4.969, "dielectric_dependent_pbe0": 6.373, "dielectric_dependent_pbe0_with_vibrations": 6.173}, "cations": {"Al": {"anions_around": 4.278, "median_bond_angstrom": 1.781}, "Nb": {"anions_around": 4.778, "median_bond_angstrom": 1.877}}, "largest_force_left_ev_angstrom": 0.015, "structure_from_learned_potential": {"lattice_angstrom": [[11.841, 0.0, 0.0], [0.0, 11.841, 0.0], [0.0, 0.0, 11.841]], "sites_fractional": [["Nb", 0.3864, 0.0743, 0.6971], ["Al", 0.6253, 0.1166, 0.5228], ["Nb", 0.3452, 0.537, 0.9376], ["O", 0.0751, 0.5591, 0.1158], ["Al", 0.0722, 0.4564, 0.0047], ["O", 0.6432, 0.8734, 0.523], ["Al", 0.562, 0.875, 0.397], ["O", 0.2834, 0.0001, 0.6101], ["O", 0.6928, 0.6003, 0.9609], ["O", 0.0353, 0.008, 0.1761], ["O", 0.2532, 0.8525, 0.9306], ["Nb", 0.3007, 0.2684, 0.034], ["O", 0.1808, 0.5911, 0.6012], ["O", 0.3381, 0.5825, 0.4124], ["O", 0.1234, 0.8251, 0.7424], ["O", 0.9227, 0.4501, 0.5789], ["O", 0.428, 0.3238, 0.3603], ["O", 0.8091, 0.8437, 0.6774], ["Al", 0.4032, 0.7185, 0.4706], ["Nb", 0.2978, 0.2143, 0.3291], ["Al", 0.1107, 0.8501, 0.8856], ["Al", 0.0979, 0.3191, 0.3882], ["O", 0.338, 0.0897, 0.4096], ["O", 0.1046, 0.4021, 0.7286], ["Nb", 0.0151, 0.1111, 0.8338], ["O", 0.2685, 0.9702, 0.1323], ["O", 0.389, 0.6008, 0.8047], ["Al", 0.3082, 0.5373, 0.5543], ["Nb", 0.9006, 0.0706, 0.2336], ["O", 0.2341, 0.3763, 0.3631], ["O", 0.1903, 0.7494, 0.1729], ["O", 0.6153, 0.7013, 0.1646], ["O", 0.0309, 0.7822, 0.4992], ["O", 0.5227, 0.49, 0.2957], ["O", 0.1597, 0.3269, 0.0284], ["Nb", 0.7138, 0.9997, 0.9879], ["O", 0.96, 0.2464, 0.9029], ["Nb", 0.8694, 0.4888, 0.4352], ["O", 0.7314, 0.3425, 0.9626], ["Nb", 0.8619, 0.2712, 0.0274], ["Nb", 0.5977, 0.3336, 0.3488], ["O", 0.0035, 0.8034, 0.2538], ["O", 0.616, 0.2583, 0.4838], ["O", 0.8844, 0.0553, 0.386], ["O", 0.8693, 0.2168, 0.185], ["Nb", 0.3459, 0.9612, 0.9794], ["Nb", 0.1977, 0.3006, 0.6575], ["O", 0.9859, 0.5014, 0.8896], ["O", 0.9271, 0.6138, 0.3582], ["O", 0.8562, 0.6701, 0.1154], ["O", 0.5542, 0.9178, 0.25], ["Nb", 0.1543, 0.9036, 0.2192], ["O", 0.5523, 0.7146, 0.4043], ["O", 0.8204, 0.8334, 0.4245], ["O", 0.603, 0.0668, 0.0753], ["O", 0.6172, 0.2121, 0.2532], ["O", 0.4174, 0.7206, 0.2349], ["O", 0.9721, 0.3867, 0.368], ["O", 0.3476, 0.2164, 0.1768], ["O", 0.2652, 0.7862, 0.5294], ["O", 0.5711, 0.4807, 0.7832], ["Al", 0.3046, 0.6519, 0.1644], ["O", 0.9953, 0.6488, 0.6982], ["O", 0.8061, 0.4888, 0.7625], ["Al", 0.6265, 0.055, 0.2313], ["Nb", 0.6993, 0.4757, 0.87], ["Al", 0.7761, 0.9704, 0.456], ["O", 0.1233, 0.2673, 0.5274], ["O", 0.7327, 0.4238, 0.369], ["O", 0.6435, 0.034, 0.3927], ["O", 0.3111, 0.5079, 0.1863], ["O", 0.3341, 0.2179, 0.7203], ["O", 0.9481, 0.386, 0.0698], ["Al", 0.3588, 0.4628, 0.3184], ["Nb", 0.9728, 0.5052, 0.7332], ["Al", 0.5064, 0.6017, 0.7144], ["O", 0.909, 0.0516, 0.7425], ["O", 0.428, 0.6227, 0.5915], ["O", 0.8434, 0.0926, 0.9993], ["O", 0.7802, 0.6182, 0.5242], ["O", 0.3085, 0.3991, 0.6006], ["O", 0.0734, 0.9916, 0.9136], ["O", 0.395, 0.3791, 0.9681], ["O", 0.4659, 0.8793, 0.034], ["O", 0.4242, 0.8726, 0.4455], ["O", 0.7233, 0.845, 0.0147], ["Al", 0.2976, 0.943, 0.4722], ["Al", 0.5089, 0.8123, 0.1564], ["Al", 0.7808, 0.9866, 0.7113], ["Nb", 0.7222, 0.7481, 0.5876], ["O", 0.7672, 0.9996, 0.1961], ["O", 0.7496, 0.0561, 0.5815], ["O", 0.517, 0.0846, 0.615], ["O", 0.6194, 0.6933, 0.6938], ["O", 0.1959, 0.521, 0.9318], ["O", 0.6938, 0.0069, 0.8314], ["Al", 0.7248, 0.7048, 0.0625], ["Al", 0.5412, 0.6346, 0.2804], ["O", 0.0368, 0.7719, 0.9881], ["O", 0.3016, 0.13, 0.9656], ["Al", 0.9403, 0.7594, 0.3851], ["O", 0.1412, 0.1954, 0.312], ["Nb", 0.0089, 0.6966, 0.122], ["Nb", 0.1299, 0.7396, 0.6094], ["O", 0.3707, 0.6571, 0.03], ["O", 0.4137, 0.9968, 0.8334], ["O", 0.1265, 0.1664, 0.7445], ["O", 0.1935, 0.927, 0.3632]]}, "structure_after_r2scan": {"lattice_angstrom": [[11.994, 0.306, 0.23], [0.306, 11.377, 0.196], [0.23, 0.196, 12.143]], "sites_fractional": [["Nb", 0.3771, 0.0559, 0.692], ["Al", 0.6128, 0.1083, 0.5215], ["Nb", 0.3498, 0.5437, 0.9159], ["O", 0.0731, 0.5501, 0.1193], ["Al", 0.0724, 0.4682, 0.9955], ["O", 0.624, 0.845, 0.5327], ["Al", 0.568, 0.8714, 0.3978], ["O", 0.2744, 0.0075, 0.5984], ["O", 0.7054, 0.6157, 0.9669], ["O", 0.0388, 0.0116, 0.1763], ["O", 0.2451, 0.8359, 0.9443], ["Nb", 0.2918, 0.2633, 0.0237], ["O", 0.1991, 0.5898, 0.6186], ["O", 0.3462, 0.5784, 0.4225], ["O", 0.1208, 0.8136, 0.7531], ["O", 0.9168, 0.4315, 0.5894], ["O", 0.4227, 0.3292, 0.3485], ["O", 0.8013, 0.8431, 0.6888], ["Al", 0.4137, 0.714, 0.4708], ["Nb", 0.3028, 0.2158, 0.3183], ["Al", 0.1085, 0.8419, 0.8932], ["Al", 0.0951, 0.3045, 0.3952], ["O", 0.3472, 0.0871, 0.3994], ["O", 0.1036, 0.4009, 0.719], ["Nb", 0.9995, 0.1125, 0.8305], ["O", 0.2694, 0.9645, 0.1298], ["O", 0.367, 0.6404, 0.7913], ["Al", 0.3233, 0.5293, 0.5637], ["Nb", 0.9037, 0.0804, 0.2308], ["O", 0.2219, 0.3742, 0.3676], ["O", 0.1925, 0.7446, 0.1679], ["O", 0.6228, 0.7155, 0.161], ["O", 0.047, 0.7861, 0.5014], ["O", 0.552, 0.4858, 0.2762], ["O", 0.1495, 0.3253, 0.0184], ["Nb", 0.7213, 0.013, 0.977], ["O", 0.9504, 0.2666, 0.8835], ["Nb", 0.8656, 0.478, 0.4509], ["O", 0.719, 0.3584, 0.9618], ["Nb", 0.8581, 0.2886, 0.0128], ["Nb", 0.6009, 0.3376, 0.3485], ["O", 0.0108, 0.8003, 0.2676], ["O", 0.5908, 0.2548, 0.4838], ["O", 0.8875, 0.0761, 0.382], ["O", 0.8702, 0.2264, 0.1649], ["Nb", 0.3394, 0.9487, 0.9734], ["Nb", 0.1945, 0.2885, 0.6526], ["O", 0.9991, 0.5212, 0.8769], ["O", 0.9318, 0.6085, 0.3825], ["O", 0.8597, 0.6737, 0.1344], ["O", 0.5559, 0.9272, 0.2522], ["Nb", 0.1594, 0.9017, 0.2221], ["O", 0.5516, 0.7084, 0.3894], ["O", 0.8304, 0.8388, 0.4451], ["O", 0.6176, 0.0748, 0.0776], ["O", 0.6304, 0.2119, 0.2574], ["O", 0.4215, 0.7251, 0.2201], ["O", 0.9657, 0.3697, 0.3784], ["O", 0.3429, 0.2178, 0.1639], ["O", 0.2731, 0.7867, 0.5348], ["O", 0.5382, 0.501, 0.8225], ["Al", 0.3167, 0.6529, 0.1532], ["O", 0.9899, 0.6454, 0.674], ["O", 0.7987, 0.4957, 0.7713], ["Al", 0.6366, 0.0564, 0.2289], ["Nb", 0.6859, 0.4982, 0.8744], ["Al", 0.7911, 0.9851, 0.4533], ["O", 0.1238, 0.2509, 0.5298], ["O", 0.7341, 0.4101, 0.3899], ["O", 0.6496, 0.0203, 0.3983], ["O", 0.312, 0.5112, 0.1984], ["O", 0.326, 0.2034, 0.7286], ["O", 0.9348, 0.4094, 0.0463], ["Al", 0.3354, 0.4634, 0.3293], ["Nb", 0.9658, 0.5039, 0.7313], ["Al", 0.4966, 0.6175, 0.7223], ["O", 0.9015, 0.0553, 0.738], ["O", 0.444, 0.6118, 0.5903], ["O", 0.8491, 0.1024, 0.9806], ["O", 0.7703, 0.6089, 0.5356], ["O", 0.3097, 0.3819, 0.593], ["O", 0.0642, 0.9903, 0.9122], ["O", 0.381, 0.3711, 0.9509], ["O", 0.4714, 0.8875, 0.0308], ["O", 0.4285, 0.8718, 0.4439], ["O", 0.7465, 0.8552, 0.0084], ["Al", 0.2986, 0.9431, 0.4668], ["Al", 0.512, 0.829, 0.1567], ["Al", 0.7763, 0.9931, 0.7102], ["Nb", 0.7205, 0.7439, 0.6055], ["O", 0.78, 0.0002, 0.203], ["O", 0.7425, 0.0558, 0.5781], ["O", 0.5103, 0.0635, 0.614], ["O", 0.622, 0.6853, 0.7186], ["O", 0.2023, 0.5344, 0.937], ["O", 0.6883, 0.0252, 0.8279], ["Al", 0.7383, 0.7139, 0.0682], ["Al", 0.5462, 0.6358, 0.2668], ["O", 0.0313, 0.7702, 0.9997], ["O", 0.3004, 0.1188, 0.9577], ["Al", 0.9513, 0.758, 0.4016], ["O", 0.1498, 0.1885, 0.3113], ["Nb", 0.0108, 0.6964, 0.1355], ["Nb", 0.1379, 0.7409, 0.6158], ["O", 0.3881, 0.6394, 0.0231], ["O", 0.3948, 0.9625, 0.821], ["O", 0.116, 0.1594, 0.7438], ["O", 0.2031, 0.9227, 0.3593]]}, "run_times": ["r²SCAN and HSE06 on the channel in our DFT code, 2 runs (3 to 12 atoms): 22 to 28 s each on 16 vCPUs (AMD EPYC, Intel Xeon).", "melt and quench of the film with PET-MAD, 16 runs (132 atoms): 2,175 to 5,385 s each on 4 vCPUs (AMD EPYC).", "relaxation of the sheet on the film with PET-MAD and D3, 16 runs (168 atoms): 297 to 723 s each on 4 vCPUs (AMD EPYC, Intel Xeon).", "r²SCAN+rVV10 relaxation of the stack in our DFT code, 16 runs (168 atoms): 68 to 136 s each on 16 vCPUs (AMD EPYC, Intel Xeon).", "melt, quench and vibrations of the glass with PET-MAD, on its energy's gradient, 6 runs (108 atoms): 4,153 to 4,322 s each on 4 vCPUs (AMD EPYC).", "r²SCAN relaxation of the glass in our DFT code, 6 runs (108 atoms): 162 to 330 s each on 16 vCPUs (AMD EPYC, Intel Xeon).", "levels of the glass in our DFT code, once with HSE06 and twice with dielectric-dependent PBE0, 6 runs (108 atoms): 221 to 320 s each on 16 vCPUs (AMD EPYC, Intel Xeon)."]}